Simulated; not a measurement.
{"formula": "RbCu3O2", "space_group": "P-3m1", "property": "spin–orbit splittings at the band edges", "method": {"name": "r²SCAN with spin–orbit coupling", "program": "dft", "known_error": "In our tests on 11 semiconductors with no atom heavier than tellurium, r²SCAN's split-off energies were typically 5% under the measured ones (in Carrier and Wei, arXiv:cond-mat/0403409), while its gaps are usually too narrow, and its spin splittings have had only one test against measurement (Sakano et al., arXiv:1205.3005)."}, "notes": ["The bands, and so the gap, were made self-consistent with spin–orbit coupling, with no atom moved.", "The crystal has an inversion, which with time reversal keeps every level twofold, so no band's spins are split.", "Coordinates of k are in the reciprocal axes of the conventional cell.", "The remaining notes are on the crystal's structure and ground state.", "r²SCAN binds monovalent Cu in oxides too weakly against divalent Cu and the metal, by about 0.1 eV for each Cu atom in our test against measurement. So it makes Cu₂O unstable against CuO and Cu, though the real one is stable.", "r²SCAN puts Cu's and Ag's filled d levels too high, so such a compound's gap is typically 0.8 to 1.5 eV too narrow, and can close."], "values": {"r²SCAN_gap_without_the_coupling_eV": 1.62, "r²SCAN_gap_with_the_coupling_eV": 1.6, "valence_top_at": "A", "conduction_bottom_at": "near k = (0, 0, 0.12)", "valence_spin_splitting_meV": 0, "valence_spin_splitting_coefficient_α_eV_Å": 0, "conduction_spin_splitting_meV": 0, "conduction_spin_splitting_coefficient_α_eV_Å": 0}, "structure": {"cell": {"a": 5.062, "c": 5.26}, "sites": [["Rb", "1a", 0, 0, 0], ["Cu", "3f", 0.5, 0, 0.5], ["O", "2d", "1/3", "2/3", 0.289]], "relaxed_in": "r²SCAN", "starting_structure": "a calculated one, made by putting other elements into a structure from the Materials Project or the Crystallography Open Database and relaxing it with the learned potential PET-OMat"}, "ground_state": {"method": "r²SCAN", "program": "dft", "energy_above_hull_meV_per_atom": 11, "magnetic_order": "none"}, "notes_on_the_results": {"notes": ["Without the coupling, neither edge is a threefold level that lies clear of the other bands, so no split-off energy is given."]}, "run_times": {"this_property": ["r²SCAN+SOC single point with band energies (6 atoms, 5×5×5 k-mesh, with a search for the band edges over many further k-points): 9 s on 16 vCPUs (Intel Xeon)."]}}